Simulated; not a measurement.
{"formula": "Sr5TaN5", "space_group": "Pbcm", "property": "refractive index and optical absorption", "method": {"name": "r²SCAN by independent particles, moved to HSE06's gap, without excitons, local fields, phonons or spin–orbit coupling", "program": "dft", "known_error": "In our tests on 54 crystals with direct gaps over 1.2 eV, it missed the refractive index measured below the gap by 3% on average, while Abbe numbers were about a quarter too high, and absorption near the edge was often only half the measured."}, "notes": ["The onsets share the error of HSE06's gap. In our tests on 150 semiconductors to which it gave 1 to 4 eV, HSE06 missed the measured gap by 0.3 eV on average, and was up to about 1 eV too narrow in ionic ones.", "The remaining notes are on the crystal's structure and ground state.", "The gap in r²SCAN is typically 20 to 30% too narrow, by our tests."], "structure": {"cell": {"a": 6.455, "b": 17.897, "c": 7.287}, "sites": [["Sr", "4c", 0.0408, 0.25, 0], ["Sr", "4d", 0.1864, 0.0802, 0.25], ["Sr", "4d", 0.4955, 0.7346, 0.25], ["Sr", "8e", 0.2902, 0.5751, 0.0066], ["Ta", "4d", 0.2791, 0.4068, 0.25], ["N", "4d", 0.0021, 0.9484, 0.25], ["N", "4d", 0.1427, 0.676, 0.25], ["N", "4d", 0.4751, 0.4889, 0.25], ["N", "8e", 0.3517, 0.1539, 0.5321]], "relaxed_in": "r²SCAN", "starting_structure": "a guess, made by putting other elements into another crystal's structure, and relaxing or resizing it with learned potentials"}, "values": {"refractive_index_at_long_wavelengths": 2.31, "electronic_permittivity": 5.33, "refractive_index_at_589_nm": 2.48, "refractive_index_at_589_nm_by_polarisation": {"along a": 2.44, "along b": 2.52, "along c": 2.48}, "birefringence_at_long_wavelengths": 0.039, "birefringence_at_589_nm": 0.082, "abbe_number": null, "onset_of_direct_absorption_at_1_per_μm_eV": 2.53, "onset_above_band_gap_eV": 0.47, "onset_of_direct_absorption_at_10_per_μm_eV": 3.18, "direct_absorption_at_589_nm_per_μm": 0, "efficiency_of_an_ideal_solar_cell_0.5_μm_thick_by_direct_absorption_percent": 11.6}, "ground_state": {"method": "r²SCAN", "program": "dft", "energy_above_hull_meV_per_atom": 0, "magnetic_order": "none"}, "notes_on_the_results": {"notes": ["Every transition is moved up by 0.58 eV, which makes the least direct gap 2.11 eV, as in HSE06. The band gap in HSE06 is 2.06 eV, and without phonons nothing is absorbed between the two.", "The transition across r²SCAN's least direct gap, at Γ, is forbidden or nearly so: its Kane energy 2|p|²/m is under 0.01 eV. The first transition at that point whose mean Kane energy is 1 eV or more lies 1.83 eV higher.", "Direct absorption that is under 1 per μm, but can still matter in a thick piece, begins at the least direct gap of 2.11 eV.", "Some polarisation reaches 1 per μm at 2.27 eV, and at 2.65 eV all of them do, a spread of 0.37 eV. By axis, it is first reached at 2.65 eV along a, 2.53 eV along b and 2.27 eV along c.", "Up to 9 eV, the mean ε₂, smoothed by 0.1 eV, has peaks of 5.0 at 4.5 eV, 5.7 at 6.0 eV and 5.4 at 7.1 eV.", "The mean index rises by 0.1978 from 656 to 486 nm, for an Abbe number of 7.5, which doesn't count, since the crystal absorbs at or near those wavelengths.", "Sunlight (AM1.5G) offers 13.2 mA/cm² above the band gap of 2.06 eV, of which a film 500 nm thick on a mirror, with no reflection at its front, absorbs 7.2. With only the radiative loss of a perfect absorber with that gap, a film's efficiency would be 11.6%."]}, "run_times": {"this_property": ["HSE06 single point with band energies (44 atoms, 12 k-points, bands at 7 k-points): 47 s on 32 vCPUs (AMD EPYC).", "r²SCAN single point with independent-particle optics (44 atoms, 24 k-points, 12-point k-mesh for the optics, 459 bands, k·p interpolation between the k-points): 92 s on 16 vCPUs (AMD EPYC).", "r²SCAN single point with independent-particle optics (44 atoms, 24 k-points, 1 k-point for the optics, 189 empty bands): 49 s on 16 vCPUs (AMD EPYC).", "Together these used 63 vCPU-minutes."]}}